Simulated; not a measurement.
{"formula": "BaPd2InSb", "space_group": "P4/nmm", "property": "optical response and colour of a metal", "method": {"name": "r²SCAN", "program": "dft", "known_error": "In our tests on 21 metals, its reflectance near 633 nm missed the measured one by 4 percentage points in the median, but by 19 to 28 in copper, TiN and AuAl₂, and in an earlier test by 38 in VN."}, "notes": ["The spectrum is that of independent particles, without local fields or spin–orbit coupling. The free electrons' damping isn't calculated, but taken as 0.1 eV. The transitions between bands are smeared by 0.1 eV, and their lifetimes, which would smooth peaks and dips, are left out.", "A reflectance is a flat surface's at normal incidence, and the colour is that of its mirror reflection in daylight. They and ε are means over polarisations. The film is free-standing and has that mean ε, and the sunlight is AM1.5G. The sphere is far smaller than the wavelength, and a value for a range is a mean over photon energy. The dip is the lowest clear local minimum from 390 to 750 nm, and its place is only rough.", "The lowest plasmon is taken as the first energy at which ε₁ rises through zero with an ε₂ under 2, or under 5 if that zero is sharp. The strongest peak of energy loss can lie far higher. Over 8 eV ε₁ often grazes zero, so the plasmon can be many eV wide, and another zero could have counted. Its energy hasn't been tested against measurement."], "values": {"unscreened_plasma_energy_of_free_electrons_eV": 4.26, "least_unscreened_plasma_energy_over_polarisations_eV": 3.79, "polarisation_of_plasmon_and_onset": "across c", "lowest_plasmon_eV": 11.49, "interband_onset_eV": null, "reflectance_percent": {"450 nm": 34, "550 nm": 50, "633 nm": 63, "650 nm": 64}, "permittivity_at_633_nm": {"ε1": -6.7, "ε2": 8.2}, "dip_in_reflectance": {"wavelength_nm": 400, "reflectance_percent": 30}, "interband_ε2": {"0.5 eV": 58, "0.75 eV": 39, "1 eV": 27, "1.25 eV": 20, "1.5 eV": 13, "2 eV": 7.4, "3 eV": 6.2, "5 eV": 5.8}, "plasmonic_quality_−ε1/ε2_at_633_nm": 0.82, "colour_CIELAB": {"L*": 76, "a*": 6, "b*": 20, "C*": 21}, "sunlight_absorbed_by_an_opaque_piece_percent": 40, "daylight_through_a_10_nm_film_percent": 52, "width_of_hyperbolic_range_eV": 0.0, "absorption_of_a_small_sphere_in_water_um2_per_um3": {"400 to 700 nm": 32, "700 to 1350 nm": 6.2}, "mean_interband_ε2_from_800_to_2500_nm": 29}, "structure": {"origin_choice": 2, "cell": {"a": 4.739, "c": 10.909}, "sites": [["Ba", "2c", 0.25, 0.25, 0.2388], ["Pd", "2a", 0.75, 0.25, 0], ["Pd", "2c", 0.25, 0.25, 0.6305], ["In", "2b", 0.75, 0.25, 0.5], ["Sb", "2c", 0.25, 0.25, 0.8773]], "relaxed_in": "r²SCAN", "starting_structure": "a calculated one from the Open Quantum Materials Database"}, "ground_state": {"method": "r²SCAN", "program": "dft", "energy_above_hull_meV_per_atom": 49, "magnetic_order": "none"}, "notes_on_the_results": {"notes": ["The free electrons' plasma energy is 4.26 eV (4.5 across c and 3.8 along c). The plasmon is given for light polarised across c, where the crystal conducts best. That polarisation's ε₁ first rises through zero at 2.48 eV, but with an ε₂ of 7.6 that is too damped to count as a plasmon. The lowest zero that is sharp, or has little loss, is the plasmon at 11.49 eV.", "Up to 8 eV, the mean ε₂ of the transitions between bands has a local peak of 7.2 at 3.4 eV. For light polarised across c, the ε₂ of the transitions between bands is already over 1 at 0.3 eV, the lowest energy that is looked at, so no onset is given. A clear window, in which it stays under 1 just above the plasmon, is looked for only where the plasmon lies under 5 eV.", "At 633 nm, by axis, ε is −6.1 + 10i across c and −7.9 + 4.6i along c. Depending on the polarisation, it reflects 58% across c and 73% along c, a contrast of 15 points.", "Between 0.5 and 5 eV, a small sphere of it in water absorbs with its most prominent peak at 2.36 eV, where its cross-section for each volume is 47 μm² per μm³ and ε is −3.1 + 3.2i for the polarisation that absorbs most. By 5 eV that cross-section has risen further, to 62. The sphere's plasmon needs ε₁ near −3.5 and a small ε₂.", "From 6.28 eV to 7.00 eV, ε₁ is negative for one polarisation and positive for another, and that is the widest of several such stretches. But to count as hyperbolic it has to be larger in size than ε₂ in both, and no such range is 0.05 eV wide. Within that stretch it comes nearest at 6.60 eV, where ε is −0.29 + 4.5i across c and 0.47 + 4.2i along c."]}, "run_times": {"this_property": ["r²SCAN single point with independent-particle optics (10 atoms, 256 k-points, 128-point k-mesh for the optics, 177 bands, k·p interpolation between the k-points): 2.2 min on 4 vCPUs (AMD EPYC)."]}}